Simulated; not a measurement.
{"formula": "TiCl3", "space_group": "C2/c", "property": "band gap", "method": {"name": "HSE06, without phonons or spin–orbit coupling", "program": "dft", "known_error": "In our tests on 44 magnetic insulators of 3d metals, HSE06 missed the measured gap, mostly an edge of absorption, by 0.7 eV on average, and was usually too wide."}, "notes": ["Whether the gap is direct is judged in the zone of the magnetic cell, which is twice as large as the crystal's primitive cell and folds its bands.", "Excitations within a partly filled d shell can absorb light far below this gap.", "The remaining notes are on the crystal's structure and ground state.", "r²SCAN+U+rVV10 can choose the wrong magnetic order, or give one to a crystal that really has none.", "A U can give moments to a compound with one d electron that really has none, as it does the metal SrVO₃, and VO₂, whose ions really pair.", "With a U, an order of the d orbitals can distort a crystal far more than it really does."], "caution": "The crystal's structure or ground state is in some doubt; see the notes after the results.", "structure": {"cell": {"a": 6.107, "b": 10.847, "c": 11.642, "beta": 90.56}, "sites": [["Ti", "4e", 0, 0.0062, 0.25], ["Ti", "4e", 0, 0.328, 0.25], ["Cl", "8f", 0.149, 0.1673, 0.1291], ["Cl", "8f", 0.181, 0.1564, 0.6315], ["Cl", "8f", 0.1806, 0.4907, 0.1317]], "relaxed_in": "r²SCAN+U+rVV10 (U = 1.4 eV on Ti)", "starting_structure": "a measured one from the Crystallography Open Database"}, "values": {"band_gap_eV": 2.58, "gap_type": "indirect", "least_direct_gap_eV": 2.66, "sizes_of_the_largest_moments_within_atomic_spheres_μB": {"Ti": 0.81}}, "ground_state": {"method": "r²SCAN+U+rVV10", "program": "dft", "energy_above_hull_meV_per_atom": 0, "band_gap_eV": 1.68, "magnetic_order": "antiferromagnetic", "kind_of_order_is_decided_in_this_method": false}, "notes_on_the_results": {"notes": ["The remaining notes are on the crystal's structure and ground state.", "The crystal's relaxation began in space group P-31c with 16 atoms in the primitive cell, and didn't keep that symmetry.", "The magnetic order is undecided, since the lowest states are too close to rank with confidence."]}, "run_times": {"this_property": ["HSE06 single point with band energies (32 atoms, 12 k-points, bands at 7 k-points, spin-polarised): 68 s on 32 vCPUs (Intel Xeon)."]}}